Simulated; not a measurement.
{"formula": "Li2CoSiO4", "space_group": "Pna2_1", "property": "phonon spectrum", "method": {"name": "harmonic phonons by finite displacements in r²SCAN+U", "program": "The DFT code for the forces and phonopy 4.13 for the interpolation, with our own scripts for the force constants and sums", "known_error": "In our tests of r²SCAN on magnetic insulators, mostly with a U, the highest optical frequency at Γ, without any longitudinal shift, was typically 1% from the measured one and at worst 35% (17 crystals), and the entropy, which lacks the spins' part, up to 22% too low (4)."}, "notes": ["The force constants are from frozen waves at 8 distinct wavevectors, on a superlattice that is at least 9 Å across.", "Its magnetic state has less symmetry than its space group, as has any distortion that comes with it, which can split modes, and where it makes two kinds of one named point, the softer is listed.", "The LO–TO splitting is from Born charges and ε∞ found by perturbation theory with PBEsol+U, on the crystal as relaxed in PBEsol+U, with a U of 3.32 eV on Co, so the longitudinal modes and the highest frequency are less sure than the rest.", "The optical frequencies at Γ are without the shift of the longitudinal modes.", "On a superlattice under 10 Å across the displacements may be off by 5% or more, since it has few of the long waves on which they rest.", "The sums over the modes are given whether or not the crystal survives to each temperature, and leave out anharmonicity, thermal expansion and the spins' part.", "An instability between the calculated wavevectors could be missed, as could a weak one to a uniform strain.", "The Debye temperature is that of a Debye spectrum with the same mean frequency, and can lie far from the usual one, which rests on the sound waves.", "The dispersion's lines are in the reciprocal axes of the conventional cell, and run from Γ up to the wave that doubles the primitive cell. A point with * is interpolated, which is least sure for the lowest branches, and can make a real mode imaginary. At ζ = 0 the longitudinal modes have their shift for that direction. On a superlattice under 10 Å across, a low mode with * can be off by half or more, as one was in our test of HfVGe. The moments make some equivalent directions unlike. Each line is only one of those, and its indices don't say which. Only the lowest and the highest modes are listed, and … stands for the rest.", "Wavevectors q are in the reciprocal axes of the conventional cell.", "The remaining notes are on the crystal's structure and ground state.", "In our tests on oxides, the gap in r²SCAN with a U missed measured ones by 0.5 eV on average, and was about as often too wide as too narrow.", "r²SCAN+U can choose the wrong magnetic order, or give one to a crystal that really has none."], "values": {"has_imaginary_modes": false, "highest_frequency_cm-1": 1006, "optical_frequencies_at_gamma_cm-1": [88, 99, 113, 114, 122, 140, 158, 167, 183, 184, 186, 194, 200, 203, 205, 209, 216, 232, 237, 249, 249, 254, 268, 269, 281, 340, 342, 344, 361, 368, 371, 373, 375, 384, 387, 392, 395, 404, 407, 409, 414, 416, 418, 421, 424, 426, 428, 434, 435, 439, 443, 444, 445, 452, 455, 456, 462, 470, 476, 482, 495, 503, 508, 509, 509, 512, 526, 528, 535, 543, 564, 565, 577, 584, 586, 621, 628, 827, 829, 833, 840, 868, 869, 881, 883, 883, 884, 888, 892, 898, 926, 931, 1003], "highest_longitudinal_frequency_at_gamma_cm-1": 1005, "frequencies_at_zone_boundary_cm-1": {"q = (1/2, 0, 0)": [55, 55, 57, 57, 105, 105, 129, 129, 147, 147, 163, 163, 180, 180, 201, 201, 208, 208, 219, 219, 230, 230, 245, 245, 258, 258, 271, 271, 343, 343, 355, 355, 369, 369, 377, 377, 388, 388, 402, 402, 404, 404, 410, 410, 418, 418, 422, 422, 429, 429, 431, 431, 443, 443, 449, 449, 454, 454, 467, 467, 474, 474, 490, 490, 503, 503, 513, 513, 527, 527, 539, 539, 566, 566, 571, 571, 591, 591, 625, 625, 828, 828, 837, 837, 869, 869, 880, 880, 885, 885, 890, 890, 926, 926, 1006, 1006], "q = (1/2, 1/2, 0)": [96, 96, 100, 100, 101, 101, 120, 120, 164, 164, 176, 176, 182, 182, 193, 193, 206, 206, 223, 223, 240, 240, 261, 261, 269, 269, 280, 280, 328, 328, 354, 354, 365, 365, 371, 371, 389, 389, 396, 396, 408, 408, 413, 413, 418, 418, 424, 424, 428, 428, 438, 438, 441, 441, 444, 444, 454, 454, 456, 456, 472, 472, 478, 478, 509, 509, 510, 510, 528, 528, 529, 529, 561, 561, 570, 570, 613, 613, 621, 621, 830, 830, 836, 836, 868, 868, 878, 878, 886, 886, 894, 894, 960, 960, 963, 963], "q = (0, 1/2, 0)": [97, 97, 101, 101, 119, 119, 126, 126, 148, 148, 161, 161, 183, 183, 198, 198, 215, 215, 220, 220, 231, 231, 265, 265, 270, 270, 284, 284, 328, 328, 348, 348, 363, 363, 373, 373, 392, 392, 395, 395, 409, 409, 413, 413, 422, 422, 422, 422, 433, 433, 437, 437, 440, 440, 445, 445, 451, 451, 453, 453, 469, 469, 481, 481, 501, 501, 518, 518, 522, 522, 534, 534, 556, 556, 572, 572, 616, 616, 621, 621, 830, 830, 837, 837, 868, 868, 880, 880, 883, 883, 896, 896, 951, 951, 970, 970], "q = (0, 0, 1/2)": [103, 103, 109, 109, 120, 120, 124, 124, 149, 149, 168, 168, 180, 180, 187, 187, 192, 192, 201, 201, 208, 208, 237, 238, 255, 255, 269, 269, 322, 322, 334, 334, 338, 338, 343, 343, 384, 384, 388, 388, 402, 402, 414, 414, 423, 423, 426, 426, 432, 432, 444, 444, 448, 448, 454, 454, 461, 461, 471, 471, 490, 491, 500, 500, 518, 518, 522, 522, 530, 530, 550, 550, 567, 567, 575, 575, 606, 606, 614, 614, 836, 836, 836, 836, 886, 886, 888, 888, 890, 890, 904, 904, 952, 952, 953, 953], "q = (1/2, 0, 1/2)": [114, 114, 114, 114, 123, 123, 123, 123, 155, 155, 155, 155, 185, 185, 185, 185, 193, 193, 193, 193, 222, 222, 222, 222, 262, 262, 262, 262, 323, 323, 323, 323, 340, 340, 340, 340, 387, 387, 387, 387, 415, 415, 415, 415, 425, 425, 425, 425, 435, 435, 435, 435, 448, 448, 448, 448, 472, 472, 472, 472, 492, 492, 492, 492, 518, 518, 518, 518, 541, 541, 541, 541, 571, 571, 571, 571, 610, 610, 610, 610, 836, 836, 836, 836, 886, 886, 886, 886, 898, 898, 898, 898, 953, 953, 953, 953], "q = (1/2, 1/2, 1/2)": [116, 116, 121, 121, 126, 126, 131, 131, 154, 154, 175, 175, 186, 186, 187, 187, 194, 194, 205, 205, 233, 233, 236, 236, 262, 262, 273, 273, 319, 319, 326, 326, 338, 338, 347, 347, 388, 388, 388, 388, 415, 415, 422, 422, 423, 423, 430, 430, 433, 433, 437, 437, 446, 446, 454, 454, 461, 461, 467, 467, 471, 471, 485, 485, 504, 504, 511, 511, 539, 539, 546, 546, 578, 578, 583, 583, 604, 604, 614, 614, 836, 836, 838, 838, 889, 889, 889, 889, 902, 902, 909, 909, 939, 939, 947, 947], "q = (0, 1/2, 1/2)": [116, 116, 118, 118, 121, 121, 139, 139, 156, 156, 171, 171, 185, 185, 190, 190, 194, 194, 213, 213, 225, 225, 241, 241, 259, 259, 272, 272, 317, 317, 326, 326, 329, 329, 354, 354, 387, 387, 397, 397, 414, 414, 422, 422, 426, 426, 428, 428, 435, 435, 438, 438, 446, 446, 451, 451, 455, 455, 464, 464, 475, 475, 487, 487, 497, 497, 519, 519, 531, 531, 550, 550, 575, 575, 588, 588, 602, 602, 616, 616, 835, 835, 839, 839, 882, 882, 895, 895, 903, 903, 909, 909, 929, 929, 954, 954]}, "dispersion_cm-1": {"(ζ, 0, 0)": {"ζ = 0": [0, 0, 0, 88, 99, 113, 114, 122, 140, 158, 167, 183, 184, 186, 194, 200, 203, "…", 892, 922, 931, 1000, 1003], "ζ = 1/4*": [28, 29, 56, 79, 82, 119, 120, 128, 144, 157, 162, 171, 180, 188, 193, "…", 892, 923, 929, 1002, 1005], "ζ = 1/2": [55, 55, 57, 57, 105, 105, 129, 129, 147, 147, 163, 163, 180, 180, 201, 201, 208, 208, 219, 219, 230, 230, 245, 245, 258, 258, 271, 271, 343, 343, "…", 880, 880, 885, 885, 890, 890, 926, 926, 1006, 1006]}, "(0, ζ, 0)": {"ζ = 0": [0, 0, 0, 88, 99, 113, 114, 122, 140, 158, 167, 183, 185, 186, 194, 200, 203, "…", 898, 926, 931, 962, 1005], "ζ = 1/4*": [52, 52, 84, 101, 106, 118, 119, 134, 142, 153, 166, 174, 182, 191, 192, "…", 899, 933, 947, 960, 992], "ζ = 1/2": [97, 97, 101, 101, 119, 119, 126, 126, 148, 148, 161, 161, 183, 183, 198, 198, 215, 215, 220, 220, 231, 231, 265, 265, "…", 880, 880, 883, 883, 896, 896, 951, 951, 970, 970]}, "(0, 0, ζ)": {"ζ = 0": [0, 0, 0, 88, 99, 113, 114, 122, 140, 158, 167, 183, 184, 186, 194, 200, 203, "…", 898, 926, 931, 973, 1003], "ζ = 1/4*": [58, 62, 105, 111, 111, 112, 117, 127, 145, 146, 162, 179, 181, 184, 185, "…", 903, 930, 936, 968, 981], "ζ = 1/2": [103, 103, 109, 109, 120, 120, 124, 124, 149, 149, 168, 168, 180, 180, 187, 187, 192, 192, "…", 888, 888, 890, 890, 904, 904, 952, 952, 953, 953]}}, "density_of_states": {"bin_width_cm-1": 100, "percent_of_modes": [2, 15, 12, 12, 25, 13, 4, 0, 11, 6, 0]}, "mean_frequency_cm-1": 450, "mean_frequency_by_element_cm-1": {"Li": 421, "Co": 210, "Si": 580, "O": 493}, "debye_temperature_of_the_mean_frequency_K": 864, "widest_gap_cm-1": 198, "branch_groups": [{"branches": 28, "range_cm-1": [0, 286], "kinetic_energy_percent": {"O": 45, "Co": 35, "Si": 13}}, {"branches": 52, "range_cm-1": [317, 629], "kinetic_energy_percent": {"O": 48, "Li": 42}}, {"branches": 4, "range_cm-1": [827, 840], "kinetic_energy_percent": {"O": 96}}, {"branches": 8, "range_cm-1": [868, 915], "kinetic_energy_percent": {"O": 57, "Si": 43}}, {"branches": 4, "range_cm-1": [922, 1006], "kinetic_energy_percent": {"O": 55, "Si": 43}}], "zero_point_energy_meV_per_atom": 83.8, "vibrational_free_energy_meV_per_atom": {"50 K": 84, "100 K": 83, "200 K": 77, "298 K": 65, "600 K": -4, "1000 K": -149}, "vibrational_entropy_J_per_K_mol_atoms": {"50 K": 0.6, "100 K": 2.8, "200 K": 8.8, "298 K": 14.7, "600 K": 28.6, "1000 K": 40.5}, "isochoric_heat_capacity_J_per_K_mol_atoms": {"50 K": 1.6, "100 K": 5.3, "200 K": 12.5, "298 K": 17.0, "600 K": 22.2, "1000 K": 23.9}, "isochoric_specific_heat_at_298_K_J_per_g_K": 0.823, "mean_on_site_force_constant_N_per_m": {"Li": 77, "Co": 212, "Si": 721, "O": 287}, "rms_displacement_along_one_axis_at_298_K_Å": {"Li": 0.103, "Co": 0.081, "Si": 0.068, "O": 0.083}, "rms_displacement_along_one_axis_at_0_K_Å": {"Li": 0.08, "Co": 0.043, "Si": 0.042, "O": 0.055}, "rms_displacement_by_axis_at_298_K_Å": {"Li": {"a": 0.103, "b": 0.102, "c": 0.105}, "Co": {"a": 0.076, "b": 0.08, "c": 0.085}, "Si": {"a": 0.067, "b": 0.07, "c": 0.069}, "O": {"a": 0.083, "b": 0.083, "c": 0.084}}}, "structure": {"cell": {"a": 10.677, "b": 6.233, "c": 4.934}, "sites": [["Li", "4a", 0.0784, 0.243, 0], ["Li", "4a", 0.1621, 1.0006, 0.4997], ["Co", "4a", 0.1648, 0.4937, 0.4971], ["Si", "4a", 0.0861, 0.7502, 0.9927], ["O", "4a", 0.0588, 0.2469, 0.601], ["O", "4a", 0.0889, 0.7503, 0.6612], ["O", "4a", 0.1584, 0.5318, 0.0952], ["O", "4a", 0.1576, 0.9656, 0.1036]], "relaxed_in": "r²SCAN+U (U = 2.3 eV on Co)", "starting_structure": "a calculated one from the Materials Project"}, "ground_state": {"method": "r²SCAN+U", "program": "dft", "energy_above_hull_meV_per_atom": 0, "magnetic_order": "antiferromagnetic"}, "notes_on_the_results": {"notes": ["The zone's boundary is listed only where a wave doubles the cell. The softest mode there has 38% of its kinetic energy on Co, 38% on O and 17% on Si, and moves the atoms mostly along c.", "The forces are those of its calculated antiferromagnetic order at 0 K."]}, "run_times": {"this_property": ["r²SCAN+U single point, 435 runs (spin-polarised): from 16 s (64 atoms, 16 k-points) to 1.9 min (128 atoms, 8 k-points) on 16 vCPUs, summing to 5.7 h.", "PBEsol+U single point, 2 runs (64 atoms, spin-polarised): 36 s (16 k-points) and 2.8 min (60 k-points) on 4 vCPUs (Intel Xeon 6975P-C).", "PBEsol+U single point (64 atoms, 16 k-points, spin-polarised): 32 s on 16 vCPUs (AMD EPYC).", "PBEsol+U search for the lowest filling of the orbitals (64 atoms, 4 k-points, spin-polarised, light settings): 3.5 min on 4 vCPUs (Intel Xeon Platinum 8259CL).", "PBEsol+U relaxation (64 atoms, 16 k-points, spin-polarised, 5 steps): 5 s on one H100 GPU.", "PBEsol+U single point with band energies (64 atoms, 60 k-points, bands at 68 k-points, spin-polarised): 2.8 min on 16 vCPUs (Intel Xeon).", "PBEsol+U single point with band energies (64 atoms, 60 k-points, bands at 22 k-points, spin-polarised): 4.5 min on 4 vCPUs (Intel Xeon 6975P-C).", "PBEsol+U DFPT permittivity and Born charges with their ground state (64 atoms, 16 k-points, further k-points of its own for the field's response, spin-polarised): 81 s on 16 vCPUs (Intel Xeon).", "phonopy, phonon spectrum and thermal properties from given force constants (32 atoms): 14 s on 4 vCPUs (AMD EPYC).", "phonopy, phonon density of states from given force constants (32 atoms): 6 s on 4 vCPUs (AMD EPYC).", "phonopy, phonon dispersion from given force constants (32 atoms): 3 s on 4 vCPUs (AMD EPYC).", "Together these used 93 vCPU-hours and 5 s of an H100."]}}